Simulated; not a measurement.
{"formula": "WFeSi", "space_group": "F-43m", "property": "phonon spectrum", "method": {"name": "harmonic phonons by finite displacements in r²SCAN", "program": "The DFT code for the forces and phonopy 4.13 for the interpolation, with our own scripts for the force constants and sums", "known_error": "In our tests of r²SCAN on insulators without moments, the highest optical frequency at Γ, without any longitudinal shift, was typically 1.3% from the measured one (91 crystals) and the entropy at 298 K 1.2% (62), with nine in ten within about 6 and 4%, but one soft polar mode was 30% too low."}, "notes": ["The force constants are from frozen waves at 6 distinct wavevectors, on a superlattice that is at least 11 Å across.", "The sums over the modes are given whether or not the crystal survives to each temperature, and leave out anharmonicity and thermal expansion.", "An instability between the calculated wavevectors could be missed, as could a weak one to a uniform strain.", "The Debye temperature is that of a Debye spectrum with the same mean frequency, and can lie far from the usual one, which rests on the sound waves.", "The dispersion's lines are in the reciprocal axes of the conventional cell, and run from Γ up to the wave that doubles the primitive cell. A point with * is interpolated, which is least sure for the lowest branches, and can make a real mode imaginary. Without the LO–TO splitting, its longitudinal modes may be too low at ζ = 0, and any interpolated point is less sure.", "The values leave out spin–orbit coupling.", "The remaining notes are on the crystal's structure and ground state.", "r²SCAN puts the magnetic metals Cr, Fe and Co too low in energy beside many of their compounds, so one that has been made can seem unstable, most of all where that element is among its competing phases.", "In an intermetallic compound, boride, carbide or silicide of a transition metal, the gap in r²SCAN can be too wide as well as too narrow."], "caution": "Some of these results are doubtful; see the notes after them.", "values": {"has_imaginary_modes": false, "highest_frequency_cm-1": 446, "optical_frequencies_at_gamma_cm-1": [264, 264, 264, 371, 371, 371], "frequencies_at_zone_boundary_cm-1": {"L": [137, 137, 198, 270, 270, 366, 368, 368, 383], "X": [150, 153, 153, 269, 269, 364, 364, 374, 396]}, "dispersion_cm-1": {"(ζ, 0, 0)": {"ζ = 0": [0, 0, 0, 264, 264, 264, 371, 371, 371], "ζ = 1/4*": [54, 54, 96, 272, 272, 281, 367, 367, 399], "ζ = 1/2": [101, 101, 148, 282, 282, 307, 361, 361, 441], "ζ = 3/4*": [137, 137, 155, 277, 277, 336, 362, 362, 436], "ζ = 1": [150, 153, 153, 269, 269, 364, 364, 374, 396]}, "(ζ, ζ, 0)": {"ζ = 0": [0, 0, 0, 264, 264, 264, 371, 371, 371], "ζ = 1/4*": [76, 83, 123, 272, 279, 297, 366, 379, 397], "ζ = 1/2": [130, 132, 179, 261, 305, 329, 370, 372, 397], "ζ = 3/4*": [150, 155, 170, 258, 295, 351, 364, 375, 386], "ζ = 1": [150, 153, 153, 269, 269, 364, 364, 374, 396]}, "(ζ, ζ, ζ)": {"ζ = 0": [0, 0, 0, 264, 264, 264, 371, 371, 371], "ζ = 1/8*": [53, 53, 80, 269, 269, 280, 373, 373, 381], "ζ = 1/4*": [96, 96, 143, 276, 276, 312, 374, 374, 396], "ζ = 3/8*": [125, 125, 183, 274, 274, 345, 370, 370, 395], "ζ = 1/2": [137, 137, 198, 270, 270, 366, 368, 368, 383]}}, "density_of_states": {"bin_width_cm-1": 25, "percent_of_modes": [0, 0, 1, 2, 4, 14, 8, 4, 0, 0, 11, 11, 4, 7, 23, 7, 4, 1]}, "mean_frequency_cm-1": 273, "mean_frequency_by_element_cm-1": {"W": 164, "Fe": 309, "Si": 345}, "debye_temperature_of_the_mean_frequency_K": 523, "widest_gap_cm-1": 56, "branch_groups": [{"branches": 3, "range_cm-1": [0, 198], "kinetic_energy_percent": {"W": 88}}, {"branches": 6, "range_cm-1": [254, 446], "kinetic_energy_percent": {"Si": 48, "Fe": 46}}], "zero_point_energy_meV_per_atom": 50.7, "vibrational_free_energy_meV_per_atom": {"50 K": 51, "100 K": 49, "200 K": 39, "298 K": 20, "600 K": -77, "1000 K": -263}, "vibrational_entropy_J_per_K_mol_atoms": {"50 K": 1.0, "100 K": 4.8, "200 K": 14.3, "298 K": 22.2, "600 K": 38.3, "1000 K": 50.7}, "isochoric_heat_capacity_J_per_K_mol_atoms": {"50 K": 2.7, "100 K": 9.2, "200 K": 18.0, "298 K": 21.3, "600 K": 24.0, "1000 K": 24.6}, "isochoric_specific_heat_at_298_K_J_per_g_K": 0.239, "mean_on_site_force_constant_N_per_m": {"W": 335, "Fe": 331, "Si": 203}, "rms_displacement_along_one_axis_at_298_K_Å": {"W": 0.047, "Fe": 0.048, "Si": 0.058}, "rms_displacement_along_one_axis_at_0_K_Å": {"W": 0.025, "Fe": 0.033, "Si": 0.043}}, "structure": {"cell": {"a": 5.512}, "sites": [["W", "4a", 0, 0, 0], ["Fe", "4c", 0.25, 0.25, 0.25], ["Si", "4b", 0.5, 0.5, 0.5]], "relaxed_in": "r²SCAN", "starting_structure": "a calculated one from the Materials Project"}, "ground_state": {"method": "r²SCAN", "program": "dft", "energy_above_hull_meV_per_atom": 97, "magnetic_order": "none"}, "notes_on_the_results": {"notes": ["With so small a gap the electrons are smeared by 0.15 eV, as a metal's are, which can put some of them across it.", "The band gap in r²SCAN is too small for Born charges, so the LO–TO splitting is left out near Γ, and the top of each band of modes may be too low. So may the highest frequency, and any gap between the bands may be too wide or not be real.", "The zone's boundary is listed only where a wave doubles the cell. The softest mode there has 87% of its kinetic energy on W and 12% on Fe, and moves the atoms mostly across the wavevector. W moves furthest.", "The remaining notes are on the crystal's structure and ground state.", "The crystal lies 97 meV per atom above another structure of this formula, one from our own calculations in space group Cmcm."]}, "run_times": {"this_property": ["r²SCAN single point (3 atoms, 3,456 k-points): 16 s on 4 vCPUs (Intel Xeon).", "r²SCAN single point, 14 runs: from 22 s (3 atoms, 3,456 k-points) to 70 s (12 atoms, 864 k-points) on 16 vCPUs (Intel Xeon), summing to 11 min.", "phonopy, phonon spectrum and thermal properties from given force constants (3 atoms): 2 s on 4 vCPUs (AMD EPYC).", "phonopy, phonon density of states from given force constants (3 atoms): 1 s on 4 vCPUs (AMD EPYC).", "phonopy, phonon dispersion from given force constants (3 atoms): 1 s on 4 vCPUs (AMD EPYC).", "Together these used 3.0 vCPU-hours."]}}